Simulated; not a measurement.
{"formula": "C12H16AgBF4N4O2", "space_group": "P-4", "property": "surface energy and band edges", "of": {"face": "(1 1 0)", "terminations": ["H (out of HF), with Ag (out of AgB) at 0.24 Å, N at 0.65 Å, C at 0.75 Å, CH at 0.93 Å and H2N at 1.95 Å beneath it as cut", "F, with HF at 0.94 Å, B (out of AgB) at 1.13 Å, F (out of HF) at 1.29 Å and N at 1.55 Å beneath it as cut"]}, "method": {"name": "r²SCAN+rVV10 on a slab", "program": "dft"}, "notes": ["The cut isn't flat, but goes round some atoms.", "The cut breaks 3.0 Ag–N (2.24 Å) bonds per nm², for the two new faces together.", "The slab's two sides differ, so its energy and stress are their means, and any pair of numbers is in the order of the terminations.", "The slab is bare and stoichiometric. A learned potential (PET-OMat) chose its cut.", "The remaining notes are on the crystal's structure and ground state.", "r²SCAN+rVV10 puts Cu's and Ag's filled d levels too high, so such a compound's gap is typically 0.6 to 1.1 eV too narrow, and can close."], "caution": "Some of these results are doubtful; see the notes after them.", "values": {"mean_surface_energy_J_per_m2": null, "ionisation_energy_eV": null, "electron_affinity_eV": null}, "structure": {"cell": {"a": 8.59, "c": 5.483}, "sites": [["Ag", "1a", 0, 0, 0], ["B", "1c", 0.5, 0.5, 0], ["C", "4h", 0.0979, 0.4077, 0.2218], ["C", "4h", 0.156, 0.2407, 0.5767], ["C", "4h", 0.2219, 0.3311, 0.3795], ["O", "2g", 0, 0.5, 0.3713], ["N", "4h", 0.1022, 0.1702, 0.7341], ["H", "4h", 0.0283, 0.3199, 0.1266], ["H", "4h", 0.1576, 0.4794, 0.0858], ["H", "4h", 0.2985, 0.4187, 0.4598], ["H", "4h", 0.2938, 0.2546, 0.2664], ["F", "4h", 0.3936, 0.4198, 0.8524]], "relaxed_in": "r²SCAN+rVV10", "starting_structure": "a measured one from the Crystallography Open Database", "slab": {"atoms": 120, "thickness_A": 18.2, "surface_cell": {"a": 5.48, "b": 12.15, "gamma": 90.0}}}, "ground_state": {"method": "r²SCAN+rVV10", "program": "dft", "energy_above_hull_meV_per_atom": 293, "magnetic_order": "none"}, "notes_on_the_results": {"notes": ["As cut, the slab has an electric field inside, from a polar cut or from charge that passes between its sides, and it wasn't relaxed. Another termination of this face needn't have one. Such a field tilts a slab's levels, and makes its energy depend on its thickness. So its figures are unreliable, and none is given as a value.", "The remaining notes are on the crystal's structure and ground state.", "Its volume ends 12% smaller than in the measured structure from which it began. The calculation leaves out thermal and zero-point expansion."], "on_the_method": {"known_error": "None applies, since it gives no value."}}, "run_times": {"this_property": ["The learned potential PET-OMat, first guess at the structure, which DFT may not use (40 atoms): 15 s on 4 vCPUs (AMD EPYC).", "The learned potential PET-OMat, screening and relaxations of candidate slabs, 6 runs: from 2.7 min (at most 128 atoms, 1 face) to 12 min (at most 128 atoms, 7 faces) on 16 vCPUs, summing to 40 min.", "r²SCAN+rVV10 relaxation in a fixed cell, 6 runs (cell with vacuum): from 32 s (80 atoms, 4 k-points, 10 steps) to 91 s (80 atoms, 6 k-points, 19 steps) on 16 vCPUs (AMD EPYC), summing to 6.6 min.", "r²SCAN+rVV10 single point, 23 runs: from 6 s (40 atoms, 36 k-points) to 7.0 min (200 atoms, 42 k-points, cell with vacuum) on 16 vCPUs (AMD EPYC), summing to 28 min.", "r²SCAN+rVV10 single point, 2 runs (40 atoms): 32 s (32 k-points) and 41 s (24 k-points) on 4 vCPUs (Intel Xeon).", "r²SCAN+rVV10 single point with band energies, 3 runs (cell with vacuum): from 36 s (120 atoms, 9 k-points, bands at 11 k-points) to 1.7 min (200 atoms, 4 k-points, bands at 14 k-points) on 16 vCPUs (AMD EPYC), summing to 3.4 min.", "r²SCAN+rVV10 single point with band energies (40 atoms, 16 k-points, bands at 1 k-point): 22 s on 4 vCPUs (Intel Xeon).", "HSE06 single point with band energies (40 atoms, 16 k-points, bands at 1 k-point): 32 s on 16 vCPUs (AMD EPYC).", "HSE06 single point, 3 runs (cell with vacuum): from 34 s (80 atoms, 3 k-points) to 2.4 min (120 atoms, 4 k-points) on 16 vCPUs (AMD EPYC), summing to 3.6 min.", "Together these used 22 vCPU-hours.", "These runs were for 6 cuts of its faces together."]}}